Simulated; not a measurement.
{"formula": "Ba2RhSn6", "space_group": "P-3m1", "property": "Bader charges", "method": {"name": "r²SCAN, with Bader's analysis of the density", "program": "our DFT code", "known_error": "In our tests on over 100 crystals, our DFT code's and VASP's mean charges of an element differed by 0.01 e in the median, and by about 0.3 e at most, in perchlorates, where our DFT code's match a calculation with all the electrons."}, "notes": ["A Bader charge is not an oxidation state: in a salt it's usually smaller, and in an alloy it also counts how the atoms share the space.", "Our own script averages the atoms' charges, and gives any maximum of the density on a bond between two like atoms of a non-metal or metalloid to those atoms.", "Electrons between the atoms, as in an electride, count as an atom's unless the density has a maximum there.", "The values leave out spin–orbit coupling."], "values": {"mean_charges_e": {"Ba": 1.2, "Rh": -0.89, "Sn": -0.25}, "mean_basin_volumes_Å3": {"Ba": 27.4, "Rh": 22.7, "Sn": 29.7}}, "structure": {"cell": {"a": 6.966, "c": 6.082}, "sites": [["Ba", "2d", "1/3", "2/3", 0.1759], ["Rh", "1a", 0, 0, 0], ["Sn", "6i", 0.1622, 0.8378, 0.6911]], "relaxed_in": "r²SCAN", "starting_structure": "a calculated one from the Alexandria database"}, "ground_state": {"method": "r²SCAN", "program": "our DFT code", "energy_above_hull_meV_per_atom": 56, "magnetic_order": "none"}, "run_times": {"this_property": ["Our DFT code, r²SCAN single point with Bader charges (9 atoms, 384 k-points): 29 s on 4 vCPUs (AMD EPYC)."]}}